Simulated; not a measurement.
{"material": "amorphous SiO₂/largely crystalline HfO₂ with an oxide layer of 75% Th and 25% Sr", "family": "dipole layers between amorphous silica and largely crystalline hafnia", "design": {"dopant": "Sr", "codopant": "Th", "share": 75}, "added_cations_1e14_per_cm2": {"Sr": 1.81, "Th": 5.44}, "method": "Learned potentials made this structure. NEP89 quenched the two films, and PET-MAD relaxed them, and then, with every mass set to 25 u, melted the middle of the stack at 5000 K, held it at 3200 K for 4.5 ps, cooled it to 1400 K in 9 ps and then to 100 K, and relaxed it. r²SCAN at 500 eV (PAW, Γ point, dipole correction) then relaxed it for up to 12 steps, towards 0.12 eV/Å. Atoms tagged 0 stayed where the potentials put them, and those tagged 2 moved as one body. The undoped stacks' and crystalline oxides' values were calculated beforehand in the DFT code, with the same PAW files. A threshold shift is the vacuum step of a blank, which is the same stack with a layer of HfO₂, less this stack's.", "check_against_measurements": "This method missed its check: for six elements, differences between mean shifts were 0.32 V off, where 0.25 was allowed and predicting no change gives 0.44. That supports a large change's direction, and not its size. The other quantities are unchecked. Measured with Sr alone, in other stacks: the most negative of five caps of unknown dose (Kirsch et al., Applied Physics Letters, 2008), whose shifts were 0.25 to 0.6 V in size (Sivasubramani et al., VLSI Symposium 2007). No measured shift was compared for Th.", "limits": "There is no silicon channel, gate metal or fixed charge, and the layer was put at the interface by hand. The potentials have no explicit long-range electrostatics. PET-MAD's energies favour large dipoles more than r²SCAN's do, so it probably exaggerates differences between layers. The slab's free faces can set its gap. The melt's height is fixed by an assumed volume for each oxide, which the added thickness mostly repeats.", "note": "This is one small glass. Its step scatters from glass to glass by 0.6 to 1.2 V, depending on the layer, so only the mean of many is a prediction. A state's shares are as the DFT code divides it among the atoms, and another division would give other shares.", "zero_of_the_shifts": "The blank only adds HfO₂ to HfO₂, which should shift nothing, yet its vacuum step lies 0.26 ± 0.05 V from that of the stack with no layer, for an unknown cause. So the zero of these shifts is unsure by about that much, and those from the blank were mostly more negative than the measured ones.", "threshold_shift_of_all_cells_V": {"mean": -0.555, "standard_error": 0.072, "cells": 128, "mean_from_the_stack_with_no_layer": -0.291}, "r2SCAN": {"vacuum_step_hafnia_less_silica_eV": -0.714, "slab_gap_eV": 3.905, "highest_filled_state_shares": {"O": 0.93, "Si": 0.04, "Hf": 0.0, "Th": 0.0, "Sr": 0.02}, "lowest_empty_state_shares": {"O": 0.42, "Si": 0.0, "Hf": 0.52, "Th": 0.05, "Sr": 0.0}, "threshold_shift_V": -0.202, "largest_force_left_eV_per_angstrom": 0.071, "dopants": {"Sr": {"effective_coordination_number": 4.34, "oxygen_bond_angstrom": 2.495, "share_of_its_oxygens_on_Si": 1.0, "share_of_its_oxygens_on_Hf": 0.3}, "Th": {"effective_coordination_number": 5.87, "oxygen_bond_angstrom": 2.358, "share_of_its_oxygens_on_Si": 0.38, "share_of_its_oxygens_on_Hf": 0.75}}, "Si_O_Si_bridges": 38, "oxygens_on_one_Si": 20, "O_O_bonds": 0}, "structure_from_the_learned_potentials": {"cell_angstrom": [10.5, 10.5, 30.0], "elements": "O O O O O O O O O O Si O O Si O Si O Si Si Si O O Si O Si Si O O O O O O O O O Si Si Si Si O O O O Si Si Si Si O O O O O O Si O Si Si Si O Si Si O O O Si O O O O O O O O O Hf O O Hf O O O O Hf Hf O Hf Hf O O O O O O O Hf Hf Hf O O O Hf O O O O Hf O O O O O Hf Hf O O O O Hf O O O Hf Hf O O Hf Hf O O O Hf O Hf O O Hf Hf O Hf O Hf O O O Th O Th O Th O O O O O O Th O O O O O Sr Sr O Th Th", "tags": "1111110101100110011011001100011111101000000011001010110101000101010000002122121222221111211211111221122111122212122222112121221122222111112122111111111111111111111111", "positions_angstrom": [[2.386, 4.398, 11.064], [4.774, 3.72, 12.352], [8.848, 10.041, 10.657], [0.982, 0.009, 10.636], [3.309, 5.41, 13.348], [0.73, 6.249, 13.043], [4.453, 9.65, 6.954], [8.545, 7.074, 18.036], [8.537, 1.467, 6.505], [9.048, 6.507, 11.27], [3.732, 4.829, 11.834], [7.376, 3.233, 5.192], [0.946, 4.693, 7.194], [1.501, 1.739, 13.168], [5.803, 0.159, 10.816], [6.876, 3.673, 9.116], [5.668, 2.308, 6.717], [5.879, 9.352, 11.78], [1.158, 3.44, 10.622], [7.638, 4.477, 6.233], [8.222, 4.389, 16.131], [6.935, 2.14, 9.687], [7.037, 1.801, 5.978], [3.736, 7.984, 9.013], [3.906, 0.063, 13.883], [10.204, 10.244, 9.774], [4.227, 7.091, 6.606], [0.634, 2.072, 6.786], [2.06, 8.692, 7.088], [7.301, 9.129, 12.528], [1.041, 2.307, 11.743], [4.304, 5.981, 10.824], [7.883, 1.387, 16.826], [10.216, 4.185, 10.651], [2.511, 7.876, 13.942], [10.15, 5.696, 7.218], [8.654, 10.148, 12.278], [1.544, 3.213, 7.524], [5.978, 0.838, 9.365], [6.539, 0.26, 5.601], [0.088, 8.867, 8.92], [5.784, 6.479, 8.583], [7.687, 3.846, 7.731], [4.573, 2.698, 7.843], [7.104, 5.177, 15.194], [4.884, 7.092, 9.804], [0.469, 8.68, 7.338], [9.09, 5.178, 6.093], [2.51, 0.408, 13.076], [5.279, 3.87, 8.758], [0.27, 1.36, 14.118], [10.352, 9.984, 6.562], [8.284, 1.075, 12.831], [7.497, 10.32, 17.062], [9.738, 0.863, 8.692], [2.048, 6.291, 13.954], [5.798, 6.813, 6.976], [9.146, 5.33, 10.224], [4.536, 1.378, 8.799], [9.944, 0.983, 7.092], [3.575, 8.362, 7.424], [6.517, 6.447, 15.995], [6.461, 5.6, 6.147], [4.764, 1.413, 14.144], [6.073, 9.755, 6.817], [7.634, 4.552, 10.249], [9.519, 5.755, 8.711], [6.605, 8.215, 6.665], [3.15, 3.108, 7.183], [6.627, 10.364, 8.233], [1.504, 2.949, 9.111], [10.481, 7.232, 6.821], [4.654, 1.432, 22.99], [6.444, 5.369, 21.135], [1.152, 8.153, 24.38], [1.15, 9.407, 22.797], [9.896, 8.692, 19.829], [6.401, 5.569, 23.279], [7.784, 9.776, 18.588], [1.154, 6.682, 22.992], [6.4, 4.194, 24.75], [8.148, 9.409, 22.797], [9.902, 5.57, 23.28], [4.654, 2.902, 24.381], [9.69, 6.789, 15.558], [2.585, 2.976, 18.043], [2.165, 8.21, 15.925], [2.683, 0.882, 18.063], [8.151, 6.685, 22.99], [6.006, 3.956, 15.112], [0.762, 9.549, 16.058], [1.155, 4.156, 22.8], [1.246, 2.598, 19.811], [8.718, 9.617, 16.247], [4.648, 4.807, 20.179], [2.466, 6.844, 18.97], [4.226, 10.302, 17.33], [2.904, 1.754, 24.807], [2.901, 4.195, 24.758], [1.025, 7.534, 17.631], [1.102, 4.334, 20.688], [9.897, 1.756, 24.807], [2.904, 7.006, 24.808], [8.577, 4.1, 18.76], [2.49, 8.384, 20.282], [9.829, 8.694, 17.767], [3.544, 8.231, 17.437], [6.401, 9.446, 24.755], [8.152, 1.437, 22.981], [4.652, 6.684, 22.988], [0.806, 5.622, 19.19], [9.899, 0.319, 23.28], [5.056, 1.261, 20.105], [6.4, 7.003, 24.807], [9.902, 7.005, 24.806], [4.658, 9.408, 22.795], [4.649, 4.157, 22.799], [2.901, 0.32, 23.28], [2.834, 5.403, 21.109], [3.87, 3.042, 16.48], [1.151, 1.432, 22.997], [4.508, 8.684, 20.807], [4.653, 8.153, 24.379], [9.694, 0.374, 21.191], [2.902, 9.446, 24.749], [8.152, 2.903, 24.376], [8.162, 9.463, 20.618], [3.346, 0.286, 21.086], [8.152, 4.161, 22.794], [6.406, 1.752, 24.804], [8.151, 8.154, 24.381], [9.9, 4.197, 24.751], [6.404, 0.317, 23.279], [9.781, 4.964, 21.202], [5.419, 1.352, 18.09], [4.146, 3.271, 14.513], [7.938, 4.169, 20.656], [10.454, 0.153, 18.227], [1.152, 2.905, 24.384], [3.192, 4.945, 18.529], [2.903, 5.567, 23.284], [9.897, 9.447, 24.752], [3.932, 2.936, 19.841], [1.914, 6.091, 15.563], [1.139, 0.004, 20.153], [6.451, 0.23, 21.164], [10.318, 1.113, 16.186], [4.807, 9.758, 19.209], [6.66, 3.243, 17.566], [6.092, 9.629, 16.669], [4.483, 6.913, 19.703], [9.837, 9.216, 12.936], [4.685, 9.52, 12.884], [0.827, 3.166, 17.027], [5.651, 8.086, 10.808], [9.127, 7.132, 13.455], [2.315, 2.889, 13.946], [7.646, 5.383, 13.694], [5.901, 5.105, 18.522], [6.557, 2.795, 20.089], [3.527, 9.943, 15.363], [1.689, 8.747, 11.787], [7.192, 3.071, 12.484], [6.596, 8.154, 20.45], [6.333, 7.362, 18.096], [10.079, 5.338, 17.191]]}, "structure_after_r2SCAN": {"cell_angstrom": [10.5, 10.5, 30.0], "elements": "O O O O O O O O O O Si O O Si O Si O Si Si Si O O Si O Si Si O O O O O O O O O Si Si Si Si O O O O Si Si Si Si O O O O O O Si O Si Si Si O Si Si O O O Si O O O O O O O O O Hf O O Hf O O O O Hf Hf O Hf Hf O O O O O O O Hf Hf Hf O O O Hf O O O O Hf O O O O O Hf Hf O O O O Hf O O O Hf Hf O O Hf Hf O O O Hf O Hf O O Hf Hf O Hf O Hf O O O Th O Th O Th O O O O O O Th O O O O O Sr Sr O Th Th", "tags": "1111110101100110011011001100011111101000000011001010110101000101010000002122121222221111211211111221122111122212122222112121221122222111112122111111111111111111111111", "positions_angstrom": [[2.383, 4.518, 10.923], [4.781, 3.617, 12.119], [8.817, 10.044, 10.621], [0.943, 0.006, 10.66], [3.318, 5.196, 13.283], [0.673, 6.002, 13.048], [4.453, 9.65, 6.954], [8.625, 6.807, 17.852], [8.537, 1.467, 6.505], [9.098, 6.573, 11.222], [3.76, 4.784, 11.72], [7.376, 3.233, 5.192], [0.946, 4.693, 7.194], [1.59, 1.582, 13.0], [5.861, 0.161, 10.824], [6.876, 3.673, 9.116], [5.668, 2.308, 6.717], [5.973, 9.298, 11.717], [1.167, 3.498, 10.589], [7.638, 4.477, 6.233], [8.377, 4.188, 15.814], [6.946, 2.138, 9.668], [7.037, 1.801, 5.978], [3.736, 7.984, 9.013], [3.983, -0.034, 13.69], [10.188, 10.244, 9.77], [4.227, 7.091, 6.606], [0.634, 2.072, 6.786], [2.06, 8.692, 7.088], [7.37, 9.053, 12.499], [1.17, 2.336, 11.66], [4.342, 6.044, 10.856], [7.956, 1.193, 16.537], [10.203, 4.188, 10.652], [2.524, 7.664, 13.738], [10.15, 5.696, 7.218], [8.713, 10.073, 12.253], [1.544, 3.213, 7.524], [5.978, 0.838, 9.365], [6.539, 0.26, 5.601], [0.088, 8.867, 8.92], [5.784, 6.479, 8.583], [7.687, 3.846, 7.731], [4.573, 2.698, 7.843], [7.239, 4.981, 14.913], [4.908, 7.106, 9.79], [0.469, 8.68, 7.338], [9.09, 5.178, 6.093], [2.635, 0.297, 12.814], [5.279, 3.87, 8.758], [0.341, 1.106, 13.851], [10.352, 9.984, 6.562], [8.332, 0.965, 12.875], [7.568, 10.116, 16.699], [9.738, 0.863, 8.692], [2.045, 6.094, 13.863], [5.798, 6.813, 6.976], [9.144, 5.35, 10.231], [4.536, 1.378, 8.799], [9.944, 0.983, 7.092], [3.575, 8.362, 7.424], [6.698, 6.282, 15.681], [6.461, 5.6, 6.147], [4.864, 1.306, 13.911], [6.073, 9.755, 6.817], [7.637, 4.566, 10.234], [9.519, 5.755, 8.711], [6.605, 8.215, 6.665], [3.15, 3.108, 7.183], [6.627, 10.364, 8.233], [1.504, 2.949, 9.111], [10.481, 7.232, 6.821], [4.778, 1.27, 22.658], [6.582, 5.218, 20.811], [1.276, 7.991, 24.048], [1.274, 9.245, 22.465], [9.972, 8.501, 19.503], [6.525, 5.407, 22.948], [7.861, 9.494, 18.2], [1.278, 6.52, 22.66], [6.524, 4.032, 24.418], [8.272, 9.247, 22.465], [10.026, 5.408, 22.948], [4.778, 2.74, 24.05], [9.872, 6.896, 15.588], [2.687, 2.787, 17.782], [2.233, 8.091, 15.718], [2.778, 0.697, 17.798], [8.275, 6.523, 22.658], [6.132, 3.781, 14.806], [0.819, 9.397, 15.737], [1.279, 3.994, 22.468], [1.33, 2.416, 19.496], [8.761, 9.421, 15.846], [4.772, 4.59, 19.892], [2.6, 6.667, 18.706], [4.338, 10.114, 17.072], [3.028, 1.592, 24.476], [3.025, 4.033, 24.426], [1.191, 7.506, 17.477], [1.231, 4.142, 20.378], [10.021, 1.594, 24.475], [3.028, 6.844, 24.476], [8.671, 3.847, 18.439], [2.628, 8.176, 20.029], [9.872, 8.434, 17.351], [3.7, 8.064, 17.153], [6.525, 9.284, 24.423], [8.276, 1.275, 22.65], [4.776, 6.522, 22.656], [0.927, 5.439, 18.884], [10.023, 0.157, 22.949], [5.127, 1.071, 19.844], [6.524, 6.841, 24.475], [10.026, 6.843, 24.474], [4.782, 9.246, 22.463], [4.773, 3.995, 22.467], [3.025, 0.158, 22.948], [2.952, 5.232, 20.8], [4.073, 2.895, 16.277], [1.275, 1.27, 22.665], [4.646, 8.47, 20.519], [4.777, 7.991, 24.048], [9.808, 0.196, 20.859], [3.026, 9.284, 24.417], [8.276, 2.741, 24.044], [8.292, 9.283, 20.279], [3.424, 0.123, 20.785], [8.276, 3.999, 22.462], [6.53, 1.59, 24.473], [8.275, 7.992, 24.049], [10.024, 4.035, 24.419], [6.528, 0.155, 22.947], [9.906, 4.775, 20.867], [5.526, 1.16, 17.839], [4.209, 3.156, 14.31], [8.046, 3.988, 20.339], [10.494, -0.071, 17.902], [1.276, 2.743, 24.052], [3.29, 4.736, 18.272], [3.027, 5.405, 22.953], [10.021, 9.285, 24.42], [4.002, 2.742, 19.573], [1.982, 5.931, 15.475], [1.226, -0.24, 19.795], [6.58, 0.078, 20.838], [10.378, 0.965, 15.94], [4.916, 9.564, 18.936], [6.71, 3.022, 17.258], [6.144, 9.492, 16.29], [4.622, 6.711, 19.406], [9.917, 9.108, 12.803], [4.759, 9.353, 12.786], [0.941, 2.999, 16.746], [5.796, 8.097, 10.669], [9.166, 7.096, 13.453], [2.374, 2.658, 13.915], [7.816, 5.22, 13.432], [6.005, 4.9, 18.21], [6.587, 2.674, 19.826], [3.544, 9.842, 15.138], [1.685, 8.626, 11.632], [7.205, 2.898, 12.367], [6.718, 7.982, 20.162], [6.445, 7.156, 17.842], [10.172, 5.105, 16.993]]}, "run_times": ["melt and quench of 2 cells with the learned potential PET-MAD, 64 runs (166 atoms): 2,112 to 5,669 s each on 4 vCPUs (AMD EPYC, Intel Xeon).", "r²SCAN relaxation, 128 runs (166 atoms): 172 to 1,540 s each on 16 vCPUs (AMD EPYC, Intel Xeon).", "HSE06 single point, 4 runs (166 atoms): 456 to 964 s each on 16 vCPUs (AMD EPYC, Intel Xeon)."]}